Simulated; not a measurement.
{"formula": "Ba2Sr6Ni", "space_group": "Fm-3m", "property": "orbital make-up of the electronic states", "method": {"name": "r²SCAN, with Löwdin's projections of the states", "program": "our DFT code", "known_error": "In our tests on 61 crystals, our DFT code and VASP agreed within 0.05 eV on a centre and 1 point on a share nine times in ten, but another choice of orbitals often changes a share by 10 to 60% of itself, and typically moves a centre by 0.1 eV, or by 0.3 for an early metal's d and 0.7 for a metal's p."}, "notes": ["Our DFT code projects the states on free atoms' orbitals, made orthogonal by Löwdin's method, and our own script averages over energy, so counts and shares are approximate.", "A shell's centre is the mean energy of the middle 80% of its filled states, over all its element's atoms, and its marks are the means around their 10% and 90% points. Its count includes its share of the bonds, so a formally empty shell has one too.", "Energies are from the Fermi level, and states are counted down to −12 eV, or −17 for Ba 5p. A shell may have gaps between its marks, so its centre is a mean and needn't be a level. Weight in a distant band can pull a mark far out, and the centre too.", "Densities of states are of both spins, and are converged to about 5%, except beside narrow peaks and in dips. Those at the Fermi level are averaged over about 0.1 eV, so beside a steep edge they take in its tail.", "The rest of the states lies in shells that aren't named, such as most elements' outer s, or in no orbital, as between the atoms. Most metals' empty p shells aren't projected on, so their neighbours' counts and shares take in part of that weight.", "The empty d shells of Ba and Sr are projected on for the shares, and not for the counts.", "The d shells of Ba and Sr are wide enough to take in part of the neighbours' states, so their weight at the Fermi level can be too high.", "These states are calculated without spin–orbit coupling, which would split Ba 5p."], "caution": "The crystal's structure or ground state is in some doubt; see the notes after the results.", "structure": {"cell": {"a": 12.316}, "sites": [["Ba", "8c", 0.25, 0.25, 0.25], ["Sr", "24e", 0.241, 0, 0], ["Ni", "4a", 0, 0, 0]], "relaxed_in": "r²SCAN", "starting_structure": "a calculated one from the Alexandria database"}, "values": {"filled_shells": {"Ba 5p": {"electrons_per_atom": 6.0, "centre_eV": -14.73, "lower_mark_eV": -14.8, "upper_mark_eV": -14.7}, "Ni 3d": {"electrons_per_atom": 9.2, "centre_eV": -1.42, "lower_mark_eV": -1.5, "upper_mark_eV": -1.3}}, "states_at_the_fermi_level_per_eV_per_atom": 0.69, "mean_states_per_eV_per_atom_in_ranges_from_the_fermi_level": {"−1.5 to 0 eV": 1.46, "−0.3 to 0 eV": 0.93, "0 to 0.3 eV": 0.8, "0 to 1.5 eV": 1.54}, "shares_at_the_fermi_level_percent": {"Sr 4d": 50, "Ba 5d": 31, "Ni 3d": 1, "the rest": 18}, "states_at_the_fermi_level_per_eV_per_atom_of_its_element": {"Ba 5d": 0.95, "Sr 4d": 0.52, "Ni 3d": 0.077}}, "ground_state": {"method": "r²SCAN", "program": "our DFT code", "energy_above_hull_meV_per_atom": 24, "magnetic_order": "ferromagnetic"}, "notes_on_the_results": {"notes": ["Within 1.5 eV of the Fermi level the density of states, per eV and atom and averaged over about 0.1 eV, is highest (5.19) at −1.40 eV. It stays above half of that from −1.53 to −1.32 eV, which reaches beyond those 1.5 eV. Within 1.5 eV of the Fermi level it is lowest (0.63) at +0.05 eV.", "The remaining notes are on the crystal's structure and ground state.", "DFT often gives a metal weak moments that the real one lacks, so this one's may not be real."]}, "run_times": {"this_property": ["Our DFT code, r²SCAN single point with density of states, 2 runs (9 atoms, 5×5×5 k-mesh, 10×10×10 k-mesh for the density of states, spin-polarised): 40 to 43 s each on 16 vCPUs (AMD EPYC).", "Of these, the runs added for the analysis of the shells (methods run: r²SCAN) used 11 vCPU-minutes.", "Of these, the runs added for the analysis of the Fermi level (methods run: r²SCAN) used 11 vCPU-minutes.", "A calculation may also rest on runs that weren't added for it."]}}